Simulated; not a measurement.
{"formula": "UNiRuPt", "space_group": "Pmmm", "property": "magnetic ground state among collinear orders", "method": {"name": "r²SCAN", "program": "dft", "known_error": "On compounds of Ce, Yb and the actinides in our tests, it told rightly whether a magnet has a net moment or is an antiferromagnet in 29 of 41, and gave moments to 30 of 43 that have no magnetic order. Its competing phases and elements may have used any of our builds. Put on one zero, their energies agreed within 0.13 meV per atom in nine of ten, but about one magnetic run in fifty ended in another state."}, "notes": ["The moments are spins alone, and a site's is that within a sphere whose radius is about 0.4 of its atom's shortest bond.", "The values with spin–orbit coupling rest on a further run, with no atom moved and the spins started along c. All the others leave it out. A small change in an actinide's spin doesn't show that the coupling matters little.", "The polarisation is averaged over about 0.1 eV.", "Moments that are too large can reverse the polarisation's sign, as they do in iron.", "A partly filled 5f shell has several states in r²SCAN, and a calculation can end in one that is up to 0.1 eV per atom above the lowest, with another gap and another ranking of the magnetic orders. In our tests, r²SCAN's volumes for metals with moments on uranium ran from 4% too small to 7% too large.", "The moments on uranium are the spins alone, without the orbital moment, which opposes the spin and is usually as large or larger. The real moments on uranium, and their order, may be quite different, and in many such metals they vanish.", "In our tests r²SCAN made most magnetic metals' net moments too large, a few by over half. A weak moment can be several times too large, and even a large one may not be real.", "DFT can miss strong correlation in the 5f bands of uranium, so the real states at the Fermi level may be quite different."], "caution": "Some of these results are doubtful; see the notes after them.", "values": {"magnetic_order": "ferromagnetic", "kind_of_order_is_decided_in_this_method": false, "net_moment_μB_per_formula_unit": 0.34, "magnetisation_T": 0.063, "site_moments_μB": {"U": 0.72, "Ni": -0.21, "Ru": -0.27, "Pt": -0.05}, "spin_polarisation_at_fermi_level_percent": 73, "with_spin_orbit": {"sizes_of_spin_moments_μB": {"U": 0.0, "Ni": 0.0, "Ru": 0.0}, "net_spin_moment_μB_per_formula_unit": 0.0}, "without_it_on_the_same_k_points": {"sizes_of_spin_moments_μB": {"U": 0.72, "Ni": 0.21, "Ru": 0.27}, "net_spin_moment_μB_per_formula_unit": 0.33}, "list_of_orders": [{"order": "parallel spins", "energy_meV_per_magnetic_atom": 0}, {"order": "no moments", "energy_meV_per_magnetic_atom": 1.5}]}, "structure": {"cell": {"a": 3.818, "b": 3.88, "c": 4.197}, "sites": [["U", "1a", 0, 0, 0], ["Ni", "1d", 0.5, 0, 0.5], ["Ru", "1f", 0.5, 0.5, 0], ["Pt", "1g", 0, 0.5, 0.5]], "relaxed_in": "r²SCAN", "starting_structure": "a calculated one from the Alexandria database"}, "ground_state": {"method": "r²SCAN", "program": "dft", "energy_above_hull_meV_per_atom": 31}, "notes_on_the_results": {"notes": ["By their coarse meshes of k-points, the list's energies can be several meV off.", "The magnetic order is undecided, since the lowest states are too close to rank with confidence. One of them has no moments, and the values are for another. The opposed moments on Ru are too small to count in the order's name, and over 0.5 μB they would make it ferrimagnetic. DFT often gives a metal weak moments that the real one lacks, so this one's may not be real.", "This is the lowest state found from 11 collinear starts. The list's distances and energies, per U, are from rougher runs with fewer k-points, on the structure relaxed from parallel spins. With the two compared states relaxed and with the full k-points, the best other state lies 1.4 meV per U higher.", "Spin–orbit coupling takes the ground state's density of states at the Fermi level from 0.85 to 0.40 per eV per atom. So large a change may come from a sharp peak, and is then unreliable.", "The moments vanish in a run with spin–orbit coupling, so the magnetic order that is given may exist only without it."]}}